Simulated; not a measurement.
{"formula": "Sb2S3", "space_group": "Pnma", "property": "the elastic constants, and the bulk, shear and Young's moduli", "method": {"name": "small strains, starting from the crystal as relaxed in r²SCAN+D3", "program": "our DFT code", "run_in": "r²SCAN+D3", "as_run": ["Our DFT code strained the relaxed crystal, in r²SCAN+D3."], "by_quantity": ["bulk modulus: r²SCAN+D3, Hill's mean"], "in_general": "The cell is strained slightly along each independent direction, its atoms are relaxed, and the elastic constants are read from the stresses, in the ground state's own method and magnetic order. The moduli are Hill's means for a dense polycrystal at 0 K. They say how a perfect crystal gives at first, and nothing of when it yields or breaks. Our DFT code, VASP or ABINIT gives the forces and stresses, and our own scripts fit the constants to them. Outside our DFT code they also relax the atoms, and they correct VASP's stress for its cutoff.", "caveats": ["The moduli of chains, molecules or separate atoms can depend strongly on how dispersion forces are treated. In our tests on seven such crystals, rVV10 multiplied r²SCAN's bulk modulus by 1.0 to 2.1, most in a noble gas and least in those with hydrogen bonds."]}, "notes": ["Our DFT code strained the relaxed crystal, in r²SCAN+D3.", "The moduli of chains, molecules or separate atoms can depend strongly on how dispersion forces are treated. In our tests on seven such crystals, rVV10 multiplied r²SCAN's bulk modulus by 1.0 to 2.1, most in a noble gas and least in those with hydrogen bonds."], "structure": {"cell": {"a": 11.465, "b": 3.837, "c": 11.204}, "sites": [["Sb", "4c", 0.029, 0.25, 0.1733], ["Sb", "4c", 0.3526, 0.25, 0.9651], ["S", "4c", 0.0497, 0.25, 0.6222], ["S", "4c", 0.2045, 0.25, 0.3092], ["S", "4c", 0.3761, 0.25, 0.5609]], "relaxed_in": "r²SCAN+D3", "starting_structure": "a measured one from the Crystallography Open Database"}, "values": {"bulk_modulus_in_GPa": 28, "shear_modulus_in_GPa": 17, "Young's_modulus_in_GPa": 42}, "notes_on_the_results": {"notes": ["Elastic constants in GPa (atoms relaxed under strains of about 1%, x along a and y in the plane of a and b): C₁₁ = 33.0, C₁₂ = 16.1, C₁₃ = 12.3, C₂₂ = 98.5, C₂₃ = 25.5, C₃₃ = 44.9, C₄₄ = 32.2, C₅₅ = 13.5, C₆₆ = 8.8.", "A polycrystal, by Hill's mean: bulk modulus 28.1 GPa, shear modulus 16.9 GPa, Young's modulus 42.2 GPa, Poisson's ratio 0.25."]}, "run_times": {"this_calculation": ["Our DFT code, r²SCAN+D3 relaxation in a fixed cell for the elastic constants, 7 runs (20 atoms, 40 k-points): from 34 s (4 steps) to 3.9 min (6 steps) on 16 vCPUs, summing to 15 min."]}}